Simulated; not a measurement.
{"formula": "LaAgInGa2", "space_group": "I-4m2", "property": "plasma frequency and Fermi velocity", "method": {"name": "r²SCAN", "program": "The DFT code and BoltzTraP2 26.3.1", "known_error": "In our tests on 28 metals, its plasma frequencies missed the measured ones by 13% in the median and were mostly too high, most of all in the magnets Fe and FeSn, at 1.7 and 2.6 times the measured."}, "notes": ["BoltzTraP2 interpolated the bands from 180 irreducible k-points. The sums over the Fermi surface are at 300 K, without spin–orbit coupling. The plasma frequency is Drude's, unscreened. All electrons are taken to have one mean free path λ, which isn't calculated. Correlations that make electrons heavier are left out."], "structure": {"cell": {"a": 4.402, "c": 11.296}, "sites": [["La", "2a", 0, 0, 0], ["Ag", "2c", 0, 0.5, 0.25], ["In", "2d", 0, 0.5, 0.75], ["Ga", "4e", 0, 0, 0.3915]], "relaxed_in": "r²SCAN", "starting_structure": "a calculated one from the Alexandria database"}, "values": {"plasma_frequency_eV": 4.01, "rms_fermi_velocity_1e5_m_per_s": 7.33, "resistivity_times_mean_free_path_1e-16_ohm_m2": 23.9, "lowest_plasma_frequency_eV": 3.21, "highest_plasma_frequency_eV": 4.36, "resistivity_times_mean_free_path_along_best_axis_1e-16_ohm_m2": 22.1, "resistivity_times_mean_free_path_along_worst_axis_1e-16_ohm_m2": 28.5}, "ground_state": {"method": "r²SCAN", "program": "dft", "energy_above_hull_meV_per_atom": 0, "magnetic_order": "none"}, "notes_on_the_results": {"notes": ["The plasma frequency is 4.36 eV in the ab plane and 3.21 along c, with a root mean square of 4.01. On their own k-mesh, these sums have 0.25 states per eV and atom at the Fermi level.", "The resistivity times λ is 22.1 × 10⁻¹⁶ Ω m² in the ab plane and 28.5 along c, with a harmonic mean of 23.9."]}, "run_times": {"this_property": ["r²SCAN single point with band energies, 3 runs (5 atoms, 400 k-points): from 15 s (bands at 87 k-points) to 28 s (bands at 320 k-points) on 4 vCPUs (AMD EPYC), summing to 63 s.", "BoltzTraP2, band interpolation and Boltzmann transport, 2 runs (5 atoms, 3 bands): 6 s (87 irreducible k-points) and 8 s (180 irreducible k-points) on 4 vCPUs (AMD EPYC).", "Together these used 5.1 vCPU-minutes."]}}